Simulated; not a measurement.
{"formula": "CsScSnF6", "space_group": "P3", "property": "effective masses", "method": {"name": "r²SCAN without spin–orbit coupling or phonons, as the bare bands' conductivity masses, averaged over each edge's carriers at 300 K", "program": "The DFT code and BoltzTraP2 26.3.1", "known_error": "We have no test on bands as narrow as its holes', whose masses depend strongly on the functional, and whose real carriers often hop as small polarons, while in our tests the electrons' masses of 12 semiconductors were 8% off HSE06's."}, "notes": ["A carrier's mass is the harmonic mean over directions.", "The distance to the next band is the least at one k-point, among the states within 0.1 eV of the edge.", "Spin–orbit coupling on its heavy atoms can change the masses markedly.", "Coordinates of k are in the reciprocal axes of the conventional cell.", "The remaining notes are on the crystal's structure and ground state.", "The gap of a halide in r²SCAN is typically 25 to 35% too narrow, by our tests."], "values": {"electron_mass_mₑ": 1.5, "electron_masses_by_direction_mₑ": {"in the ab plane": 1.3, "along c": 1.9}, "electron_density_of_states_mass_mₑ": 1.7, "effective_density_of_conduction_states_at_300_K_per_cm3": 5.5e+19, "conduction_bottom_at": "A", "distance_to_the_next_conduction_band_eV": 0.42, "hole_mass_mₑ": 4.3, "hole_masses_by_direction_mₑ": {"in the ab plane": 3.0, "along c": 24}, "hole_density_of_states_mass_mₑ": 8.2, "effective_density_of_valence_states_at_300_K_per_cm3": 5.8e+20, "valence_top_at": "near k = (0.33, 0.33, 0.46)", "distance_to_the_next_valence_band_eV": 1.94}, "structure": {"cell": {"a": 5.971, "c": 5.796}, "sites": [["Cs", "1a", 0, 0, 0], ["Sc", "1b", "1/3", "2/3", 0.4314], ["Sn", "1c", "2/3", "1/3", 0.4813], ["F", "3d", -0.0115, 0.4587, 0.2391], ["F", "3d", 0.112, 0.7604, 0.6046]], "relaxed_in": "r²SCAN", "starting_structure": "a calculated one from the Alexandria database"}, "ground_state": {"method": "r²SCAN", "program": "dft", "energy_above_hull_meV_per_atom": 68, "magnetic_order": "none"}, "run_times": {"this_property": ["r²SCAN single point with band energies, 3 runs (9 atoms, 4×4×4 k-mesh): from 7 s (bands at 1 k-point) to 21 s (bands at 82 k-points) on 4 vCPUs (Intel Xeon), summing to 45 s.", "r²SCAN single point with band energies, 3 runs (9 atoms, 4×4×4 k-mesh): from 6 s (bands at 289 k-points) to 15 s (bands at 320 k-points) on 16 vCPUs, summing to 36 s.", "BoltzTraP2, band interpolation and Boltzmann transport (9 atoms, 3 bands, 391 irreducible k-points): 5 s on 4 vCPUs (AMD EPYC).", "Together these used 13 vCPU-minutes."]}}